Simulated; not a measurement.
{"formula": "Cs3InCl4", "space_group": "Cmcm", "property": "relaxed structure and formation energy", "method": {"name": "r²SCAN+rVV10", "program": "dft"}, "notes": ["The hull is built from a list of measured and predicted phases of these elements, in the same method. Most of those were relaxed by a learned potential and then loosely by DFT, which in a few left the potential's cell as it was.", "A label such as Cs1 counts that element's sites, in the structure's order.", "The formation energy is relative to bcc Cs, fcc In and Cl₂ molecules.", "Our list of phases has no other structure of this formula, so none was compared.", "The gap of a halide in r²SCAN+rVV10 is typically 25 to 35% too narrow, by our tests."], "caution": "Some of these results are doubtful; see the notes after them.", "structure": {"cell": {"a": 11.36, "b": 8.285, "c": 11.431}, "sites": [["Cs", "4c", 0, 0.0752, 0.25], ["Cs", "8e", 0.2635, 0, 0], ["In", "4c", 0, 0.5941, 0.25], ["Cl", "8f", 0, 0.2346, 0.527], ["Cl", "8g", 0.2276, 0.7592, 0.25]], "relaxed_in": "r²SCAN+rVV10", "before_relaxation": {"source": "a calculated one from the Alexandria database", "space_group": "Cmcm", "cell": {"a": 9.973, "b": 9.889, "c": 13.753}, "sites": [["Cs", "4c", 0, 0.243, 0.25], ["Cs", "8e", 0.249, 0, 0], ["In", "4c", 0, 0.75, 0.25], ["Cl", "8f", 0, 0.2509, 0.5067], ["Cl", "8g", 0.205, 0.949, 0.25]]}}, "values": {"formation_energy_eV_per_atom": -2.001, "energy_above_hull_meV_per_atom": 34, "cohesive_energy_eV_per_atom": 3.28, "band_gap_eV": 3.49, "gap_is_direct": false, "least_direct_gap_eV": 3.69, "density_g_per_cm3": 4.05, "volume_Å3_per_atom": 33.62, "magnetic_order": "none", "dimensions_of_bonding": 3, "is_polar": false, "nearest_neighbours_Å": {"In–Cl": 2.92, "Cs–Cl": 3.43}, "neighbours": {"Cs1": "8 Cl at 3.43 to 3.68 Å [distorted CsCl₈ cube]", "Cs2": "8 Cl (2 at 3.49, 2 at 3.51 and 4 at 3.58 Å) [CsCl₈ cube]", "In": "4 Cl (2 at 2.92 and 2 at 2.93 Å) [InCl₄, all to one side, with angles of 77, 122 and 124°]", "Cl1": "1 In at 2.92 Å and 6 Cs at 3.43 to 3.62 Å", "Cl2": "1 In at 2.93 Å and 6 Cs at 3.45 to 3.68 Å"}, "shortest_distances_of_other_pairs_Å": {"Cs–In": 3.99}, "lowest_mixture_of_other_formulas": [{"formula": "CsCl", "space_group": "Pm-3m", "share_of_atoms": 0.5, "formation_energy_eV_per_atom": -2.341, "structure_is_from": "the Materials Project"}, {"formula": "Cs3InCl6", "space_group": "Pbcm", "share_of_atoms": 0.417, "formation_energy_eV_per_atom": -2.076, "structure_is_by_analogy": true}, {"formula": "In", "share_of_atoms": 0.083}], "energy_above_that_mixture_meV_per_atom": 34}, "notes_on_the_results": {"notes": ["DFT reaches this structure both by itself and after a learned potential has taken the relaxation's first steps. No distortion of lower symmetry was looked for, except any that an order of spins or orbitals brings, so the crystal may be unstable against one.", "The crystal's relaxation moved far from the starting structure.", "No moments survive from a start with parallel spins.", "The band gap is indirect, from a point near k = (1, 0, 0.44) to the zone-boundary point k = (0.5, 0.5, 0). The least direct gap lies at a point near k = (0, 0.75, 0). Here k is in the reciprocal axes of the conventional cell."], "on_the_method": {"known_error": "On compounds with a large volume per atom in our tests, it missed measured formation enthalpies by 0.06 eV per atom and volumes by 1.7% on average. Its competing phases and elements may have used any of our builds. Put on one zero, their energies agreed within 0.13 meV per atom in nine of ten, but about one magnetic run in fifty ended in another state."}}, "run_times": {"relaxation_and_ground_state": ["The learned potential PET-MAD, first guess at the structure, which DFT may not use (16 atoms): 13 s on 4 vCPUs (AMD EPYC).", "r²SCAN+rVV10 single point, 2 runs (16 atoms, 16 k-points, spin-polarised): 18 to 23 s each on 4 vCPUs (Intel Xeon).", "r²SCAN+rVV10 single point (16 atoms, 96 k-points): 12 s on 16 vCPUs (Intel Xeon).", "r²SCAN+rVV10 relaxation, 3 runs (16 atoms): from 6 s (18 k-points, 2 steps) to 32 s (16 k-points, 12 steps) on 16 vCPUs (Intel Xeon), summing to 46 s.", "r²SCAN+rVV10 relaxation (16 atoms, 8 k-points, 10 steps): 24 s on 4 vCPUs (Intel Xeon).", "r²SCAN+rVV10 single point with band energies, 2 runs (16 atoms, 18 k-points): 7 s (bands at 25 k-points) and 18 s (bands at 41 k-points) on 16 vCPUs (Intel Xeon).", "r²SCAN+rVV10 single point with band energies (16 atoms, 18 k-points, bands at 8 k-points): 17 s on 4 vCPUs (Intel Xeon).", "Together these used 28 vCPU-minutes."]}}